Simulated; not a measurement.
{"material": "amorphous As₃₉Se₆₁", "family": "selector and phase-change alloys", "design": {"base": "As", "second": "Se", "second_percent": 61, "third": null, "third_percent": 0, "fourth": null, "fourth_percent": 0}, "nominal_atomic_percent": {"As": 39.0, "Se": 61.0}, "method": "One cell of this glass, which learned potentials quenched from the melt and DFT then relaxed. One cell's values scatter about the glass's. The melts were cooled under a load, which was chosen to bring six trial glasses near their measured densities. So fast a quench leaves more disorder than a real glass has, and the composition may really crystallise or unmix. VASP then calculated the cells in r²SCAN+rVV10 at one k-point, without spin. A cell counts as relaxed if no force is over 0.15 eV/Å. A learned potential proposes how the ions follow a strain or a field, and directions in which it slides are pinned. That can leave one cell's modulus a fifth too high. The moduli are Voigt's averages, an upper bound. Neighbours are counted within 0.4 Å of the sum of their covalent radii but not across four-membered rings, and their means are over the atoms. The mean bond length averages each kind of bond's median. The formation energy is from the elements' crystals and molecules, whose runs had their own cutoff and k-meshes, with no correction. The electrons' responses are plain r²SCAN's. The spectrum is of independent electrons on a finer mesh, with the empty bands raised by HSE06's shift. Tauc's line is fitted where α is 100,000 to 400,000 per cm. The index is at 1550 nm, from that spectrum alone. The index leaves out the defects' absorption, below the Tauc gap or under 0.25 eV in r²SCAN. A nearly gapless cell's index can be a fifth from the others'.", "check_against_measurements": {"summary": "Against measurements on chalcogenide films and glasses, this method's mean error, and its root-mean-square error in a change, were: density 3% low and 4% (32 cases, and 1 with no value); Young's modulus 14% low and 20% (32 cases); index 7% high and 11% (18 cases); dielectric constant κ 4% high and 24% (8 cases, and 2 with no value); Tauc gap 22% low and 29% (27 cases). Over amorphous materials of all sorts, they were 1% high and 2% for 50 bond lengths, and 1% high and 13% for 53 coordination numbers. Between like materials the Tauc gap did no better than predicting no change. There were too few cases to judge dielectric constant κ. No formation energy or thermal conductivity was compared.", "properties": {"density": {"bar": "met", "least_change_taken_as_resolved": "10%"}, "Young's modulus": {"bar": "missed, with an error in a change of 20%, against a bar of 13% and 44% for predicting no change", "least_change_taken_as_resolved": "22%"}, "refractive index": {"bar": "missed, with an error in a change of 11%, against a bar of 3.5% and 22% for predicting no change", "least_change_taken_as_resolved": "13%"}, "mean bond length": {"bar": "missed, with an error in a change of 2.7% among films, against a bar of 2% and 22% for predicting no change", "least_change_taken_as_resolved": "4%"}, "mean coordination number": {"bar": "missed, with an error in a change of 13% (15% among films), against a bar of 10% and 69% for predicting no change", "least_change_taken_as_resolved": "17%"}}, "failed": {"Tauc gap, between like materials": "an error in a change of 29%, against a bar of 9% and 24% for predicting no change"}}, "atoms_in_the_cell": {"As": 40, "Se": 62}, "density_g_per_cm3": 4.359, "youngs_modulus_gpa": 13.74, "mean_coordination": 2.392, "mean_bond_length_angstrom": 2.427, "formation_energy_ev_per_atom": -0.041, "static_dielectric_constant": 11.183, "refractive_index": 2.818, "tauc_gap_ev": 1.602, "bulk_modulus_gpa": 12.987, "shear_modulus_gpa": 5.19, "electronic_dielectric_constant": 7.552, "hse06_gap_between_levels_at_gamma_ev": 1.513, "failures": [], "structure_from_the_learned_potential": {"cubic_cell_side_angstrom": 14.371, "positions_angstrom": {"As": [[6.313, 6.49, 5.821], [7.973, 13.18, 7.583], [12.425, 12.23, 6.092], [12.322, 12.876, 2.745], [7.095, 9.338, 3.276], [5.464, 13.112, 7.428], [0.742, 4.012, 0.735], [13.794, 6.5, 9.049], [3.524, 8.796, 1.69], [9.543, 11.027, 0.789], [2.159, 5.835, 3.399], [6.514, 3.947, 2.202], [2.327, 2.123, 4.841], [8.478, 1.335, 13.042], [7.985, 0.667, 2.294], [5.136, 13.582, 3.645], [1.633, 13.42, 3.509], [14.177, 13.61, 11.289], [11.21, 7.538, 11.333], [9.407, 4.233, 3.815], [1.877, 8.779, 10.612], [6.827, 3.555, 11.568], [1.657, 0.263, 7.573], [2.152, 10.824, 13.753], [5.077, 10.114, 11.702], [0.422, 11.256, 8.746], [9.509, 1.698, 6.111], [13.641, 0.712, 0.118], [12.859, 6.92, 1.355], [5.375, 6.526, 11.758], [6.712, 13.203, 12.072], [7.698, 9.392, 8.055], [12.174, 5.416, 4.766], [0.106, 3.617, 7.603], [12.196, 10.674, 12.718], [2.127, 1.983, 12.3], [13.764, 8.422, 4.793], [8.189, 7.933, 13.451], [9.092, 4.447, 11.007], [11.295, 2.258, 9.18]], "Se": [[0.131, 6.112, 14.138], [7.415, 7.701, 11.15], [11.065, 0.511, 7.554], [4.499, 1.587, 12.563], [4.142, 9.105, 9.741], [12.84, 12.532, 9.556], [3.485, 12.426, 2.301], [11.728, 10.979, 4.13], [6.058, 1.734, 1.329], [0.268, 1.607, 9.014], [2.745, 3.819, 13.729], [8.884, 14.008, 11.376], [12.078, 3.952, 7.627], [2.203, 12.931, 9.172], [8.241, 5.921, 7.187], [7.197, 3.486, 4.51], [5.449, 4.84, 10.048], [9.212, 9.051, 2.122], [5.782, 9.468, 1.211], [10.188, 6.61, 13.362], [13.09, 8.487, 12.514], [3.608, 4.117, 4.42], [12.889, 14.17, 4.739], [7.318, 6.966, 3.651], [8.428, 14.055, 5.382], [3.857, 6.432, 1.745], [0.036, 2.741, 5.342], [3.481, 1.755, 8.149], [9.615, 0.302, 0.528], [12.981, 8.608, 8.754], [12.543, 4.765, 2.463], [5.823, 8.648, 6.69], [0.237, 8.181, 2.519], [5.286, 1.065, 6.769], [8.829, 4.148, 1.49], [0.193, 11.314, 12.167], [1.537, 0.158, 13.825], [9.438, 7.921, 7.295], [11.499, 7.696, 4.401], [3.598, 12.004, 12.272], [8.957, 10.208, 12.952], [13.527, 2.941, 13.635], [6.939, 12.853, 2.172], [9.001, 2.975, 9.073], [3.089, 7.319, 5.106], [12.287, 14.173, 12.667], [5.023, 11.925, 5.383], [14.349, 6.16, 5.536], [12.42, 5.561, 10.92], [6.359, 5.02, 13.427], [0.184, 12.297, 1.964], [10.171, 2.973, 12.584], [0.349, 11.532, 6.355], [6.645, 11.472, 10.431], [11.947, 10.539, 0.761], [5.285, 0.281, 10.753], [1.716, 6.498, 10.165], [10.686, 2.149, 4.054], [2.46, 8.58, 12.999], [8.691, 11.069, 6.649], [3.122, 9.406, 4.02], [1.803, 1.331, 2.618]]}}, "structure_relaxed_by_dft": {"cubic_cell_side_angstrom": 14.434, "positions_angstrom": {"As": [[6.385, 6.459, 5.928], [8.043, 13.288, 7.622], [12.497, 12.168, 6.132], [12.501, 12.788, 2.755], [7.357, 9.291, 3.468], [5.523, 13.169, 7.552], [0.589, 4.128, 0.559], [13.325, 7.366, 8.535], [3.944, 8.902, 1.592], [9.684, 10.933, 0.941], [2.201, 5.851, 3.168], [6.514, 3.966, 2.202], [2.447, 2.143, 4.899], [8.438, 1.385, 13.166], [8.01, 0.726, 2.333], [5.212, 13.666, 3.734], [1.691, 13.528, 3.545], [14.211, 13.646, 11.401], [11.068, 8.054, 11.402], [9.521, 4.206, 3.77], [1.947, 9.22, 10.779], [6.792, 3.412, 11.328], [1.695, 0.114, 7.949], [2.354, 10.049, 14.229], [5.267, 9.846, 11.947], [14.369, 11.072, 8.997], [9.724, 1.788, 6.107], [13.678, 0.654, 0.161], [12.731, 6.899, 1.349], [5.47, 6.442, 11.8], [6.653, 13.182, 12.368], [7.695, 9.511, 7.985], [12.381, 5.236, 4.739], [0.372, 3.547, 7.777], [12.34, 10.97, 12.776], [2.107, 1.987, 12.424], [14.1, 8.255, 4.659], [8.277, 7.855, 13.588], [9.069, 4.397, 10.973], [11.45, 2.257, 9.217]], "Se": [[14.022, 6.068, 13.922], [7.515, 7.714, 11.264], [11.32, 0.603, 7.482], [4.487, 1.596, 12.601], [4.21, 8.998, 9.914], [12.712, 12.675, 9.757], [3.568, 12.581, 2.322], [11.947, 10.888, 4.14], [6.065, 1.752, 1.36], [0.303, 1.626, 9.266], [2.644, 4.008, 13.667], [8.71, 14.122, 11.478], [12.441, 4.064, 7.885], [2.043, 12.889, 9.594], [8.377, 6.058, 7.27], [7.27, 3.523, 4.479], [5.506, 4.936, 9.934], [9.418, 8.916, 2.241], [6.155, 9.645, 1.312], [10.364, 6.706, 13.3], [13.174, 8.772, 12.264], [3.611, 4.193, 4.423], [13.03, 14.085, 4.76], [7.371, 6.92, 3.745], [8.433, 14.274, 5.47], [3.997, 6.567, 1.441], [0.168, 2.629, 5.545], [3.529, 1.691, 8.426], [9.625, 0.326, 0.533], [12.335, 9.511, 8.571], [12.487, 4.69, 2.368], [5.8, 8.632, 6.696], [0.274, 8.029, 2.306], [5.308, 1.055, 6.976], [8.839, 4.227, 1.47], [0.2, 11.634, 12.75], [1.567, 0.206, 13.992], [9.427, 8.118, 7.096], [11.789, 7.576, 4.554], [3.691, 11.513, 12.884], [8.892, 10.188, 13.206], [13.521, 2.847, 13.636], [7.019, 12.939, 2.282], [9.196, 3.048, 8.943], [3.158, 7.387, 4.798], [12.252, 14.23, 12.813], [5.02, 12.031, 5.494], [0.223, 5.921, 5.285], [11.979, 6.196, 10.21], [6.375, 4.744, 13.305], [0.34, 12.327, 1.983], [10.162, 2.948, 12.558], [0.329, 11.587, 6.666], [6.649, 11.421, 10.73], [12.076, 10.481, 0.75], [4.977, 14.31, 11.042], [1.224, 7.419, 9.343], [10.775, 2.08, 3.962], [2.345, 8.064, 12.927], [8.629, 11.205, 6.549], [3.105, 9.514, 3.781], [1.84, 1.408, 2.688]]}}, "run_times": ["melt and quench on a learned NEP in LAMMPS, and an anneal on PET-MAD-S 1.6, 6 runs (98 to 102 atoms): 662 to 705 s each on 4 vCPUs (Intel Xeon).", "r²SCAN+rVV10 relaxation in VASP, 6 runs (98 to 102 atoms): 417 to 1,875 s each on 16 vCPUs (AMD EPYC, Intel Xeon).", "r²SCAN response to a field in VASP, with no result: 59 s on 16 vCPUs (Intel Xeon).", "r²SCAN+rVV10 elastic constants in VASP, 6 runs (98 to 102 atoms): 742 to 1,023 s each on 16 vCPUs (AMD EPYC, Intel Xeon).", "HSE06 levels in VASP, 4 runs (98 to 102 atoms): 160 to 285 s each on 16 vCPUs (AMD EPYC, Intel Xeon).", "r²SCAN optical spectrum in VASP, 4 runs (98 to 102 atoms): 398 to 866 s each on 16 vCPUs (AMD EPYC, Intel Xeon).", "r²SCAN response to a field in VASP, 3 runs (98 to 102 atoms): 1,648 to 1,952 s each on 16 vCPUs (AMD EPYC, Intel Xeon).", "r²SCAN+rVV10 force constants in VASP, 3 runs (98 to 102 atoms): 415 to 756 s each on 16 vCPUs (AMD EPYC, Intel Xeon)."]}